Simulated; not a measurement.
{"formula": "BaCa2F7", "space_group": "C2/m", "property": "band gap", "method": {"name": "HSE06, without phonons or spin–orbit coupling", "program": "dft", "known_error": "We have no test on such magnets, and in our tests on 44 magnetic insulators of 3d metals HSE06 missed the measured gap by 0.7 eV on average."}, "notes": ["The least direct gap is taken within one spin.", "Coordinates of k are in the reciprocal axes of the conventional cell.", "The remaining notes are on the crystal's structure and ground state.", "r²SCAN can choose the wrong magnetic order, or give one to a crystal that really has none."], "values": {"band_gap_eV": 1.38, "gap_type": "indirect", "valence_top_at": "zone-boundary point k = (0, 0, 0.5)", "conduction_bottom_at": "zone-boundary point k = (1, 0, 0)", "least_direct_gap_eV": 1.48, "least_direct_gap_at": "zone-boundary point k = (0.5, 0.5, 0)", "sizes_of_the_largest_moments_within_atomic_spheres_μB": {"F": 0.59}}, "structure": {"cell": {"a": 18.167, "b": 4.026, "c": 3.948, "beta": 99.65}, "sites": [["Ba", "2a", 0, 0, 0], ["Ca", "4i", 0.3252, 0, 0.3082], ["F", "2d", 0, 0.5, 0.5], ["F", "4i", 0.1099, 0, 0.6461], ["F", "4i", 0.2571, 0, 0.7551], ["F", "4i", 0.4046, 0, 0.8411]], "relaxed_in": "r²SCAN", "starting_structure": "a calculated one from the Alexandria database"}, "ground_state": {"method": "r²SCAN", "program": "dft", "energy_above_hull_meV_per_atom": 52, "band_gap_eV": 0.4, "magnetic_order": "ferromagnetic"}, "notes_on_the_results": {"notes": ["Both edges belong to the minority spin.", "The remaining notes are on the crystal's structure and ground state.", "The crystal's relaxation began in space group I4/mmm with 10 atoms in the primitive cell, and didn't keep that symmetry."]}, "run_times": {"this_property": ["HSE06 single point with band energies (10 atoms, 54 k-points, bands at 10 k-points, spin-polarised): 31 s on 16 vCPUs (AMD EPYC)."]}}